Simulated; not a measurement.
{"formula": "Lu3TlN", "space_group": "Pm-3m", "property": "relaxed structure and formation energy", "method": {"name": "r²SCAN", "program": "our DFT code", "known_error": "On compounds other than oxides and halides in our tests, it missed measured formation enthalpies by 0.06 eV per atom and volumes by 1.6% on average. Its competing phases and elements may have used any of our builds. Put on one zero, their energies agreed within 0.13 meV per atom in nine of ten, but about one magnetic run in fifty ended in another state."}, "notes": ["A learned potential took the relaxation's first steps, and DFT finished it. No distortion of lower symmetry was looked for, except any that an order of spins or orbitals brings, so the crystal may be unstable against one.", "The values with spin–orbit coupling rest on a further run, with no atom moved. All the others leave it out. In our tests on six compounds, our DFT code and VASP differed by 0.01 eV per atom on average in the coupling's effect on the formation energy.", "The hull is built from a list of measured and predicted phases of these elements, in the same method. Most of those were relaxed by a learned potential and then loosely by DFT, which in a few left the potential's cell as it was.", "Without spin–orbit coupling, which lowers free atoms of Tl, Pb, Bi and Po, the cohesive energy is too high.", "The states at the Fermi level are averaged over about 0.1 eV.", "The formation energy is relative to hcp Lu (ferromagnetic in r²SCAN, unlike the real metal; the moments lower that metal by about 25 meV per Lu atom), hcp Tl and N₂ molecules.", "Our list of phases has no other structure of this formula, so none was compared."], "structure": {"cell": {"a": 4.655}, "sites": [["Lu", "3c", 0, 0.5, 0.5], ["Tl", "1a", 0, 0, 0], ["N", "1b", 0.5, 0.5, 0.5]], "relaxed_in": "r²SCAN", "before_relaxation": {"source": "a calculated one, made by putting other elements into a structure from the Materials Project or the Crystallography Open Database and relaxing it with the learned potential PET-OMat", "space_group": "Pm-3m", "cell": {"a": 4.683}, "sites": [["Lu", "3c", 0, 0.5, 0.5], ["Tl", "1a", 0, 0, 0], ["N", "1b", 0.5, 0.5, 0.5]]}}, "values": {"formation_energy_eV_per_atom": -1.064, "energy_above_hull_meV_per_atom": 0, "cohesive_energy_eV_per_atom": 5.04, "band_gap_eV": 0.0, "states_at_fermi_level_per_eV_per_atom": 0.36, "unenhanced_sommerfeld_coefficient_mJ_per_K2_per_mol_of_atoms": 0.85, "density_g_per_cm3": 12.24, "volume_Å3_per_atom": 20.17, "magnetic_order": "none", "formation_energy_with_spin_orbit_eV_per_atom": -1.087, "band_gap_with_spin_orbit_eV": 0.0, "states_at_fermi_level_with_spin_orbit_per_eV_per_atom": 0.37, "dimensions_of_bonding": 3, "is_polar": false, "nearest_neighbours_Å": {"Lu–N": 2.33, "Lu–Tl": 3.29}, "neighbours": {"Lu": "2 N at 2.33 Å (180° apart), 8 Lu at 3.29 Å and 4 Tl at 3.29 Å", "Tl": "12 Lu at 3.29 Å [cuboctahedron]", "N": "6 Lu at 2.33 Å [NLu₆ octahedron]"}, "lowest_mixture_of_other_formulas": [{"formula": "Lu5Tl3", "space_group": "P6_3/mcm", "share_of_atoms": 0.533, "formation_energy_eV_per_atom": -0.36, "structure_is_from": "the Materials Project"}, {"formula": "LuN", "space_group": "Fm-3m", "share_of_atoms": 0.4, "formation_energy_eV_per_atom": -2.068, "structure_is_from": "the Materials Project"}, {"formula": "Lu", "share_of_atoms": 0.067}], "energy_above_that_mixture_meV_per_atom": -45}, "notes_on_the_results": {"notes": ["The relaxed crystal is itself among the listed phases, one built by analogy with a form of Lu₃InN.", "No lower state came from starting with parallel spins."]}, "run_times": {"relaxation_and_ground_state": ["Our DFT code, r²SCAN single point, 5 runs (5 atoms): from 5 s (500 k-points, spin-polarised, light settings) to 12 s (5×5×5 k-mesh, spin-polarised) on 4 vCPUs, summing to 37 s.", "Our DFT code, r²SCAN relaxation (5 atoms, 500 k-points, 4 steps): 12 s on 4 vCPUs (Intel Xeon).", "Our DFT code, r²SCAN single point with band energies (5 atoms, 500 k-points, bands at 85 k-points): 8 s on 4 vCPUs (Intel Xeon).", "Our DFT code, r²SCAN single point with density of states (5 atoms, 256 k-points, 2,048-point k-mesh for the density of states): 8 s on 4 vCPUs (AMD EPYC).", "Our DFT code, r²SCAN+SOC single point with density of states (5 atoms, 256 k-points, 2,048-point k-mesh for the density of states): 9 s on 16 vCPUs (Intel Xeon).", "Together these used 6.7 vCPU-minutes."]}}